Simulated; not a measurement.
{"property": "migration barrier of a dopant or an impurity", "host": "GaN", "host_structure": "wurtzite", "guest": "Br", "defect": "interstitial Br", "charge": -1, "unpaired_electrons": 0, "choice_of_charge": "A rough first look in r²SCAN tried the charges +1 and −1. This one was taken as the usual ion. It needn't be the stable one at a given Fermi level.", "definition": "The highest point of the lowest path that was found on which the guest can travel without end in at least one direction, counted from the defect's lowest form (a form is a relaxed local minimum), at a fixed charge and spin. As for diffusion in equilibrium, the path needn't pass through that form, though a guest that starts there has to get out of it first. The guest may take a host atom's site while that atom stays beside it (within 3.3 Å for the lowest form, unless the path has a lower one, and about 4.7 Å on the way, or 0.3 Å more in the larger cell). It leaves out the energy to form the defect, and any trapping at others.", "method": "Plane-wave PAW DFT in our DFT code, on the host's r²SCAN lattice, with the supercell fixed and all atoms free. Forms were relaxed from many starts and joined by climbing-image elastic bands, in r²SCAN at 420 eV, in 96 sites with one mean-value k-point. The search then went on from its low forms and hops in 300 sites with one mean-value k-point. In all it took 96 relaxations and 69 bands in r²SCAN. r²SCAN's barrier is from single points on the deciding structures, at 520 eV with 2×2×2 k-points. HSE06's adds to each of those the change from r²SCAN to HSE06 in the 96-site cell, where both relaxed the forms and the bands. HSE06 had no search of its own. The barrier has no spin polarisation. Single points at 420 eV, with the searches' k-points, then tested the lowest form and the highest saddle against r²SCAN's triplet and, if that lay under 2.5 eV above, against a start with opposite spins. Warnings about magnetism can come from those. A charged cell has a uniform background, and no correction, which would nearly cancel in a barrier. There is no zero-point, thermal, spin–orbit or added dispersion term.", "known_errors": "Against measured barriers of interstitials, r²SCAN missed 13 in covalent semiconductors, mostly silicon, by 0.11 eV on average (at worst 0.75 too low); 5 of H, Li and He in TiO₂, SnO₂ and In₂O₃ by 0.42 eV on average (at worst 1.15 too low); and 10 loosely measured ones, most in nitrides, by 0.43 eV on average (at worst 1.15 too low). HSE06 did about as well. None was of a halogen or in HfO₂, ZrO₂ or Al₂O₃, and a measured barrier can include trapping or be along a harder direction. The search can miss a lower form or path. A second one, with other random starts and twice the effort, moved 3 of 97 barriers by over 0.1 eV. VASP, on the same structures, came within 0.02 eV of 18 r²SCAN barriers of closed-shell defects in hosts with a gap, on average, and 0.11 at worst.", "migration_barrier_eV": {"r2SCAN": 1.38, "HSE06": 1.31}, "r2SCAN_barrier_is_for_travel": "in all three dimensions, to within about 0.05 eV", "directions": {"about": "These are r²SCAN's as relaxed, and those by extent count from form A. Directions and planes are in the conventional cell, and stand for their equivalents, which together may span more dimensions than one path does. All but the lowest had a lighter search, and so are upper bounds.", "r2SCAN_barriers_by_extent_of_travel_eV": {"within the (0 0 1) plane": 1.39, "in all three dimensions": 1.42}}, "path": {"about": "Structures and energies here are r²SCAN's as relaxed, before the final single points, and energies count from form A. A letter stands for all of a form's copies by symmetry, and a hop may be taken either way. Up to five of the lowest forms are listed, with those on the path. Other atoms than those named may lie well off their sites.", "forms": {"A": {"r2SCAN_energy_eV": 0.0, "is": "Br 1.0 Å from a site of N, with a displaced N atom 2.3 Å from it. Nearest to the guest are 1 Ga at 2.15 Å, 1 N at 2.31 Å and 3 Ga at 2.64 Å."}, "B": {"r2SCAN_energy_eV": 0.47, "is": "Br 0.6 Å from a site of N, with a displaced N atom 2.5 Å from it. Nearest to the guest are 2 Ga at 2.28 to 2.31 Å, 1 N at 2.54 Å and 2 Ga at 2.67 Å."}, "C": {"r2SCAN_energy_eV": 0.48, "is": "Br 0.8 Å from a site of N, with a displaced N atom 2.4 Å from it. Nearest to the guest are 1 Ga at 2.15 Å, 1 N at 2.40 Å and 3 Ga at 2.50 to 2.58 Å."}, "D": {"r2SCAN_energy_eV": 1.21, "is": "Br between the sites. Nearest to the guest are 2 N at 2.04 to 2.11 Å and 1 Ga at 2.28 Å."}, "E": {"r2SCAN_energy_eV": 1.23, "is": "Br 0.8 Å from a site of N, with a displaced N atom 1.8 Å from it. Nearest to the guest are 1 N at 1.81 Å."}, "F": {"r2SCAN_energy_eV": 1.36, "is": "Br between the sites. Nearest to the guest are 3 Ga at 2.30 to 2.36 Å, 4 N at 2.52 to 2.74 Å and 3 Ga at 2.70 to 2.85 Å."}}, "hops": [{"hop": 1, "between": ["A", "F"], "largest_moves": "Br by 1.6 Å", "r2SCAN_energies_along_it_eV": [0.0, 0.15, 0.4, 1.1, 1.39, 1.36], "is_the_highest": true}], "a_sequence_of_hops_that_repeats": [1, 1], "at_the_highest_saddle": "Nearest to the guest are 3 Ga at 2.26 to 2.36 Å, 4 N at 2.48 to 2.74 Å and 2 Ga at 2.68 to 2.75 Å."}, "r2SCAN_as_relaxed_by_sites_in_the_supercell_eV": {"96": 1.23, "300": 1.39, "96, for the larger cell's form and saddle": 1.23}, "structures": {"about": "The cells are the host's r²SCAN ones. The atoms are those within 4.5 Å of the guest, in Å from it, as r²SCAN relaxed them. The saddle needn't lie beside the lowest form.", "space_group": "P6_3mc (186)", "conventional_cell_ang": [[3.183, 0.0, 0.0], [-1.591, 2.757, 0.0], [0.0, 0.0, 5.183]], "supercell_ang": [[0.0, 0.0, 15.55], [15.915, 0.0, 0.0], [-7.957, 13.783, 0.0]], "lowest_form": ["Br 0.00 0.00 0.00", "Ga 0.00 0.00 -2.15", "N 0.00 0.00 2.31", "Ga 1.62 -0.94 1.85", "Ga 0.00 1.88 1.85", "Ga -1.63 -0.94 1.85", "N 0.00 2.01 -1.94", "N 1.74 -1.01 -1.94", "N -1.75 -1.01 -1.94", "Ga 3.13 -0.02 -1.01", "Ga 1.54 2.73 -1.01", "Ga 1.59 -2.70 -1.01", "Ga -1.59 -2.70 -1.01", "Ga -1.55 2.73 -1.01", "N 3.15 -0.02 0.97", "Ga -3.14 -0.02 -1.01", "N 1.59 -2.72 0.97", "N 1.55 2.74 0.97", "N -1.60 -2.72 0.97", "N -1.56 2.74 0.97", "N -3.15 -0.02 0.97", "Ga 3.15 1.82 1.61", "Ga 0.00 -3.64 1.61", "Ga -3.15 1.82 1.61", "N 3.16 1.83 -1.65", "N 0.00 -3.65 -1.65", "N -3.17 1.83 -1.65", "Ga 0.00 0.00 4.18", "N 0.00 0.00 -4.22", "N 1.78 -1.03 3.80", "N 0.00 2.05 3.80", "N -1.78 -1.03 3.80", "Ga 1.76 -1.01 -3.83", "Ga 0.00 2.03 -3.83", "Ga -1.76 -1.01 -3.83"], "highest_saddle": ["Br 0.00 0.00 0.00", "Ga 0.41 -1.36 -1.76", "Ga -1.14 1.34 -1.53", "Ga -1.26 -0.46 1.94", "N 0.48 -1.44 1.97", "N -1.20 1.48 1.68", "N -1.35 -0.53 -2.14", "Ga 2.05 1.40 -1.03", "N 2.10 1.45 0.99", "Ga 2.08 -0.41 1.76", "N 2.13 -0.42 -1.86", "Ga 0.47 2.34 1.70", "N 0.48 2.36 -1.79", "N -2.73 -1.34 0.94", "Ga -2.73 -1.35 -1.05", "N 0.44 -3.25 -1.75", "Ga 0.45 -3.27 1.73", "N 3.60 -1.34 0.93", "N -2.75 2.32 -1.70", "Ga 3.61 -1.35 -1.03", "Ga -2.80 2.37 1.69", "N -1.25 -0.45 3.86", "Ga -1.24 -0.47 -3.99", "N 0.45 4.15 0.94", "Ga 0.44 4.14 -1.02", "Ga 0.48 -1.41 4.02", "N 2.17 -0.35 3.71", "Ga 2.12 -0.40 -3.78", "N -1.14 -4.11 0.94", "Ga -1.15 -4.10 -1.01", "N 0.53 2.37 3.66", "Ga 0.48 2.35 -3.73", "Ga -2.73 -3.18 1.59", "Ga -1.18 1.47 4.08"]}, "warnings_in_any_run_including_those_set_aside": {"cutoff_below_recommended": "The cutoff of 420 eV is below the recommended 500 eV.", "neb_end_point": "The first end point is at least 0.791 eV higher than another geometry on the same side of the energy maximum, so the barrier from this end point is underestimated.", "lost_moment": "An atom or the cell lost its initial magnetic moment."}, "run_times": ["a first look at one charge, with several r²SCAN relaxations side by side, in our DFT code (97 atoms): 348 s on 16 vCPUs (AMD EPYC).", "a stretch of the search, which is many r²SCAN relaxations and elastic bands, in our DFT code, 5 runs (97 to 301 atoms): 1,616 to 7,369 s each on 16 vCPUs (AMD EPYC).", "r²SCAN single point, in our DFT code, 2 runs (97 atoms): 19 to 20 s each on 16 vCPUs (AMD EPYC).", "r²SCAN single point, at the higher cutoff and on the finer mesh, in our DFT code, 4 runs (301 atoms): 403 to 555 s each on 16 vCPUs (AMD EPYC).", "relaxations in r²SCAN and then in HSE06, in our DFT code (97 atoms): 87 s on 16 vCPUs (AMD EPYC).", "elastic bands in r²SCAN and then in HSE06, with their ends' relaxations, in our DFT code, 3 runs (97 atoms): 368 to 578 s each on 16 vCPUs (AMD EPYC).", "HSE06 single point, in our DFT code (97 atoms): 77 s on 16 vCPUs (AMD EPYC).", "r²SCAN single points that test a closed shell against spin-polarised states, in our DFT code (301 atoms): 793 s on 16 vCPUs (AMD EPYC).", "r²SCAN and HSE06 single points that test a closed shell against spin-polarised states, in our DFT code, 2 runs (97 atoms): 396 to 478 s each on 16 vCPUs (AMD EPYC)."]}